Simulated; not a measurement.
{"formula": "YAl11", "space_group": "I4_1/amd", "property": "orbital make-up of the electronic states", "method": {"name": "r²SCAN, with Löwdin's projections of the states", "program": "our DFT code", "known_error": "In our tests on 61 crystals, our DFT code and VASP agreed within 0.05 eV on a centre and 1 point on a share nine times in ten, but another choice of orbitals often changes a share by 10 to 60% of itself, and typically moves a centre by 0.1 eV, or by 0.3 for an early metal's d and 0.7 for a metal's p."}, "notes": ["Our DFT code projects the states on free atoms' orbitals, made orthogonal by Löwdin's method, and our own script averages over energy, so counts and shares are approximate.", "A shell's centre is the mean energy of the middle 80% of its filled states, over all its element's atoms, and its marks are the means around their 10% and 90% points. Its count includes its share of the bonds, so a formally empty shell has one too.", "Energies are from the Fermi level, and states are counted down to −17 eV. A shell may have gaps between its marks, so its centre is a mean and needn't be a level. Weight in a distant band can pull a mark far out, and the centre too.", "Densities of states are of both spins, and are converged to about 5%, except beside narrow peaks and in dips. Those at the Fermi level are averaged over about 0.1 eV, so beside a steep edge they take in its tail.", "The rest of the states lies in shells that aren't named, such as most elements' outer s, or in no orbital, as between the atoms. Most metals' empty p shells aren't projected on, so their neighbours' counts and shares take in part of that weight.", "The d shell of Y is wide enough to take in part of the neighbours' states, so its weight in the filled states and at the Fermi level can be too high."], "structure": {"origin_choice": 2, "cell": {"a": 10.852, "c": 7.208}, "sites": [["Y", "4a", 0, 0.75, 0.125], ["Al", "4b", 0, 0.25, 0.375], ["Al", "8d", 0, 0, 0.5], ["Al", "32i", 0.1218, 0.0435, 0.179]], "relaxed_in": "r²SCAN", "starting_structure": "a calculated one from the Alexandria database"}, "values": {"filled_shells": {"Y 4d": {"electrons_per_atom": 2.0, "centre_eV": -2.32, "lower_mark_eV": -6.2, "upper_mark_eV": -0.3}, "Al 3p": {"electrons_per_atom": 2.1, "centre_eV": -4.27, "lower_mark_eV": -8.7, "upper_mark_eV": -0.8}}, "states_at_the_fermi_level_per_eV_per_atom": 0.41, "mean_states_per_eV_per_atom_in_ranges_from_the_fermi_level": {"−1.5 to 0 eV": 0.41, "−0.3 to 0 eV": 0.43, "0 to 0.3 eV": 0.4, "0 to 1.5 eV": 0.45}, "shares_at_the_fermi_level_percent": {"Al 3p": 55, "Y 4d": 13, "the rest": 32}, "states_at_the_fermi_level_per_eV_per_atom_of_its_element": {"Y 4d": 0.65, "Al 3p": 0.25}}, "ground_state": {"method": "r²SCAN", "program": "our DFT code", "energy_above_hull_meV_per_atom": 97, "magnetic_order": "none"}, "notes_on_the_results": {"notes": ["Within 1.5 eV of the Fermi level the density of states, per eV and atom and averaged over about 0.1 eV, is highest (0.51) at +1.45 eV. Within 1.5 eV of the Fermi level it is lowest (0.33) at the lower end of that range."]}, "run_times": {"this_property": ["Our DFT code, r²SCAN single point with density of states (24 atoms, 6×6×6 k-mesh, 11×11×11 k-mesh for the density of states): 21 s on 16 vCPUs (AMD EPYC)."]}}